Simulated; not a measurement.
{"property": "binding of a point defect to a dislocation", "host": "GaP", "host_structure": "zinc-blende", "dislocation": "30° Shockley partial", "burgers_vector": "1/6⟨112⟩, 2.23 Å long", "line": "⟨110⟩", "glide_plane": "{111}", "core": "Ga core", "form": "glide set, with its core atoms paired along the line", "defect": "Cd in place of Ga", "series": ["Substitutes for Ga, and its vacancy, at the 30° Shockley partial (Ga core) in GaP, by defect", "Cd in place of Ga at the dislocations of GaP, by dislocation"], "definition": "The defect's energy in the perfect crystal less that at its best place found at the core, each over the same cell without it, so that a positive value means attraction. The defect is defined by the atoms added and removed, and may take any shape. The main value has the Fermi level at the middle of each method's own gap, and on each side the charge that HSE06 makes stable there, among those found. The cores' own bands keep their filling.", "cell": "A periodic cell of 576 atoms, 15.4 Å long along the line, has two straight dislocations of opposite sign, joined by a ribbon of intrinsic stacking fault. Each lies 19 Å from the nearest other, and the cell was strained to cancel its mean stress, except along the line. The two cores are chemically unlike, and can carry opposite charges, which shifts each one's electrostatic potential. One dislocation takes the defect.", "method": "Plane-wave PAW DFT in our DFT code, at 0 K, with no vibrations or spin–orbit coupling. Every run has a cutoff of 330 eV (the middle of its fade, and below the program's default for many elements) and Gaussian smearing of 0.01 eV. r²SCAN relaxed the structures, at its own lattice. The values in HSE06 and a dielectric-dependent r²SCAN hybrid (10.7% exact exchange, which is 1/ε∞ in r²SCAN) are single points on those. Each supercell's energy follows our DFT code's search for lower electronic states, magnetic ones included. The reference is a perfect supercell of 576 atoms with the same length along the line. Forces are under 0.02 eV/Å, at the k-point (¼, ¼, ¼). Charged cells have Kumagai and Oba's correction, with r²SCAN's static permittivity (a mean of 11.4), and the two cells are aligned by the potential at the atoms farthest from the cores. A charge counts only where our own test finds its carriers bound to the defect, and not spread through the cell or along a core. A carrier that only a hybrid's own relaxation would trap is missed.", "search": "At the core the learned potential PET-MAD made 62 relaxations, from unlike sites and from random leaps. At each charge of the main search another learned potential relaxed 40 starts. DFT relaxed 22 structures: the lowest of those and some sites picked for their strain or bonding, and at other charges its own lowest and some with a bond opened. The perfect crystal was searched likewise, with 4 in DFT.", "known_errors": "This kind of calculation missed its small check against measurements. In Si, r²SCAN binds neutral O 44% and neutral B 90% more strongly than measured, and neutral Au 53% more weakly, though measurements average over sites. A weaker check of sites, mostly against images of nitride alloys, passed with 9 of 10: in eight cases in GaN, AlN and diamond (four from one experiment) r²SCAN puts the solute on the observed side of the core, as its size alone would, and in GaN it picks the dislocation that gathers more Al, but not the one that gathers more Mg. Binding energies in other hosts, and the charge levels, are unchecked. In 15 repeats, a cell with 1.8 times the atoms changed r²SCAN's binding by 0.025 eV (3%) on average, and by up to 0.08 eV (20%) for a charged dopant in GaAs. In 5, a longer line changed it by 0.016 eV (1%) on average. In 29 random cases, two searches from different seeds, one twice as wide and neither with exchanges of atoms, gave main values within 0.05 eV in 25. For a vacancy and an interstitial in SiC they differed by 0.6 and 0.7 eV (19 and 66%). In 6 cases the energy at some charge differed by over 0.1 eV, so the other charges and the levels are less sure. On 67 bindings in 14 semiconductors, r²SCAN in VASP differed by 0.024 eV (2%) on average, and at most by 0.18 eV (43%), for Cu in InP. That leaves out five in which VASP ended in another spin state, and those in which it gave no value. In 58 tests of r²SCAN, PBEsol and RPBE on small cells, these settings gave forces within 0.5% of those at 600 eV with the default cores.", "doubts": ["A charged defect's binding here includes the electrostatic potential of a charged line, which depends on the distance to the other core, and in a real crystal on its screening."], "charge": {"at_the_core": 1, "in_the_perfect_crystal": -1}, "binding_energy_eV": {"r²SCAN": 0.04, "HSE06": 0.27, "dielectric-dependent r²SCAN hybrid": 0.14}, "agreement": "All find attraction. They span 0.23 eV, or 153% of their mean size.", "by_charge": {"+3": {"r²SCAN at the core": "3 P at 2.43–2.45 Å, 0.0 μB, but not stable while the clean core is neutral, so the core itself may hold these carriers", "r²SCAN in the perfect crystal": "not calculated"}, "+2": {"r²SCAN at the core": "3 P at 2.43–2.45 Å, 1.0 μB, but not stable while the clean core is neutral, so the core itself may hold these carriers", "r²SCAN in the perfect crystal": "not calculated"}, "+1": {"r²SCAN at the core": "3 P at 2.42–2.45 Å, 0.0 μB", "r²SCAN in the perfect crystal": "leaves holes in a band"}, "0": {"r²SCAN at the core": "4 P at 2.52–2.53 Å, 1.0 μB", "r²SCAN in the perfect crystal": "leaves holes in a band"}, "−1": {"r²SCAN at the core": "4 P at 2.52–2.54 Å, 0.0 μB", "r²SCAN in the perfect crystal": "4 P at 2.49–2.50 Å, 0.0 μB", "binding_eV": {"r²SCAN": 0.22, "HSE06": 0.22}}}, "charge_levels": {"about": "Transitions between the charges that count, in eV above the perfect crystal's valence edge, so with no shallow, hydrogen-like ones. HSE06 has only the charges that r²SCAN makes stable, or nearly so, in or near its gap, at the core or in the crystal. The core's are given only within the window in which the clean core stays neutral, as judged by the clean array's bands and by opening a bond to trap two carriers.", "r²SCAN": {"crystal's_gap": 1.85, "in_the_perfect_crystal": "none found", "window": [0.42, 1.47], "at_the_core": {"+1/−1": 0.83}, "binding_eV_with_the_Fermi_level_at_the_window's_ends": [1.05, 0.22]}, "HSE06": {"crystal's_gap": 2.23, "in_the_perfect_crystal": "none found", "window": [0.71, 1.96], "at_the_core": {"+1/−1": 1.14}, "binding_eV_with_the_Fermi_level_at_the_window's_ends": [1.08, 0.22]}}, "by_place": {"about": "r²SCAN's binding at each unlike place that it relaxed, with the charge −1 there and in the perfect crystal. It leaves out 3 where the defect didn't hold that charge or the other dislocation changed, which may be lower.", "columns": ["x from the core's middle (Å)", "y", "the clean site's volume (% over the crystal's)", "nearest atoms", "binding (eV)"], "rows": [[1.7, -2.6, 5.1, "4 P at 2.52–2.54 Å", 0.22], [1.8, -2.6, 4.1, "4 P at 2.52–2.54 Å", 0.21], [-9.5, -8.9, 0.2, "4 P at 2.50 Å", 0.0, "between the dislocations"], [-1.0, 3.8, -4.7, "4 P at 2.46–2.50 Å", -0.49]]}, "structures_in_r²SCAN": {"about": "Of the main states. Atoms are given in Å from the guest, with z along the line, and at the core y normal to {111}. The crystal's nearest neighbours are 2.36 Å apart. A Löwdin charge depends on its basis, and suits only a comparison of the two places.", "clean_core": {"period_ang": 7.71, "in_7.71_ang_of_line": {"rings_of_3_4_5_or_7_atoms": {"5": 3}, "atoms_without_their_four_usual_neighbours": {"Ga bonded to 1 Ga and 3 P": 2}}, "shortest_and_longest_bonds_ang": {"Ga–P": [2.32, 2.46], "Ga–Ga": [2.48, 2.48]}, "least_and_greatest_bond_angle_deg": [88, 128]}, "at_the_core": {"ang_from_the_core's_middle": 0.7, "side": "the extra half-plane's (compressed)", "clean_site's_Voronoi_volume_percent_over_the_crystal's": 1.2, "clean_site's_neighbours": {"Ga": 1, "P": 3}, "electron's_potential_energy_at_the_clean_site_over_the_far_atoms'_eV": 0.71, "nearest_atoms": "3 P at 2.42–2.45 Å", "ang_off_its_site": 0.77, "host_atoms_that_moved_over_0.3_bonds": 0, "Lowdin_charge_e": 1.26, "moment_added_to_the_cell_muB": 0.0, "charge_correction_eV": 0.07, "atoms": ["Cd 0.00 0.00 0.00", "P -2.15 -1.05 0.38", "P 2.13 -1.05 -0.56", "P 0.00 2.45 -0.02", "Ga 3.09 -0.18 1.47", "Ga -3.17 -0.17 -1.58", "Ga 2.21 3.08 -0.21", "Ga -1.12 3.09 1.93", "Ga -1.13 3.09 -1.92", "Ga -1.80 -3.36 0.64", "Ga 1.76 -3.36 -0.85", "Ga -3.22 -0.18 2.24", "Ga 0.01 0.06 -3.95", "P 1.87 -0.93 3.37", "Ga 3.16 -0.15 -2.43", "P -1.99 -0.97 -3.49"]}, "in_the_perfect_crystal": {"nearest_atoms": "4 P at 2.49–2.50 Å", "ang_off_its_site": 0.0, "host_atoms_that_moved_over_0.3_bonds": 0, "Lowdin_charge_e": 1.32, "moment_added_to_the_cell_muB": 0.0, "charge_correction_eV": 0.07, "atoms": ["Cd 0.00 0.00 0.00", "P 1.18 -0.84 2.03", "P 1.18 -0.84 -2.03", "P -2.35 -0.83 0.00", "P 0.00 2.50 0.00", "Ga 0.03 -0.02 -3.87", "Ga 0.03 -0.02 3.87", "Ga -3.37 -0.02 -1.92", "Ga -3.37 -0.02 1.92", "Ga -1.11 3.18 -1.92", "Ga -2.26 -3.15 0.00", "Ga -1.10 3.18 1.92", "Ga 2.22 3.18 0.00", "Ga 1.14 -3.15 -1.95", "Ga 3.35 -0.02 -1.95", "Ga 1.14 -3.15 1.96", "Ga 3.35 -0.02 1.96"]}}, "run_times": ["r²SCAN relaxation of the host alone in the dipole's cell, with a search for lower electronic states, in our DFT code (576 atoms): 46 s on one H200.", "a search of a defect's sites and shapes, with the learned potential PET-MAD, 2 runs (576 atoms): 229 to 324 s each on 16 vCPUs (AMD EPYC 9755).", "r²SCAN relaxation of the defect in the dipole's cell, with a search for lower electronic states, in our DFT code, 22 runs (576 atoms): 40 to 117 s each on one H100.", "relaxations with a learned potential, and not DFT, 8 runs (576 atoms): 3 to 7 s each on one shared H100.", "r²SCAN relaxation of the host after the guest has left, in the dipole's cell, with a search for lower electronic states, in our DFT code, 3 runs (576 atoms): 54 to 73 s each on one H100.", "HSE06 single point of the defect in the dipole's cell, with a search for lower electronic states, in our DFT code, 4 runs (576 atoms): 87 to 103 s each on one H100.", "HSE06 single point of the host alone in the dipole's cell, with a search for lower electronic states, in our DFT code (576 atoms): 86 s on one H100.", "r²SCAN relaxation of carriers that the clean core traps, in the dipole's cell, with a search for lower electronic states, in our DFT code, 2 runs (576 atoms): 43 to 76 s each on one H100.", "HSE06 single point of carriers that the clean core traps, in the dipole's cell, with a search for lower electronic states, in our DFT code (576 atoms): 87 s on one H100.", "dielectric-dependent r²SCAN hybrid single point of the defect in the dipole's cell, with a search for lower electronic states, in our DFT code (576 atoms): 127 s on one H100.", "dielectric-dependent r²SCAN hybrid single point of the host alone in the dipole's cell, with a search for lower electronic states, in our DFT code (576 atoms): 116 s on one H200.", "r²SCAN relaxation of the host alone in the perfect supercell, with a search for lower electronic states, in our DFT code (576 atoms): 35 s on one H200.", "r²SCAN relaxation of the defect in the perfect supercell, with a search for lower electronic states, in our DFT code, 4 runs (576 atoms): 40 to 73 s each on one H100.", "HSE06 single point of the defect in the perfect supercell, with a search for lower electronic states, in our DFT code (576 atoms): 90 s on one H100.", "HSE06 single point of the host alone in the perfect supercell, with a search for lower electronic states, in our DFT code (576 atoms): 79 s on one H200.", "dielectric-dependent r²SCAN hybrid single point of the defect in the perfect supercell, with a search for lower electronic states, in our DFT code (576 atoms): 123 s on one H100.", "dielectric-dependent r²SCAN hybrid single point of the host alone in the perfect supercell, with a search for lower electronic states, in our DFT code (576 atoms): 112 s on one H200."]}